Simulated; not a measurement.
{"formula": "CoPdCu", "space_group": "P4/nmm", "property": "plasma frequency and Fermi velocity", "method": {"name": "r²SCAN", "program": "The DFT code and BoltzTraP2 26.3.1", "known_error": "In our tests on 28 metals, its plasma frequencies missed the measured ones by 13% in the median and were mostly too high, most of all in the magnets Fe and FeSn, at 1.7 and 2.6 times the measured."}, "notes": ["BoltzTraP2 interpolated the bands from 243 irreducible k-points. The sums over the Fermi surface are at 300 K, without spin–orbit coupling. The plasma frequency is Drude's, unscreened. All electrons are taken to have one mean free path λ, which isn't calculated. Correlations that make electrons heavier are left out.", "These are the figures of the magnetic order that is given, and can change much with that order.", "The remaining notes are on the crystal's structure and ground state.", "r²SCAN puts the magnetic metals Cr, Fe and Co too low in energy beside many of their compounds, so one that has been made can seem unstable, most of all where that element is among its competing phases.", "r²SCAN can give a metal moments that are too large, or that the real one lacks, and can choose the wrong order."], "caution": "The crystal's structure or ground state is in some doubt; see the notes after the results.", "structure": {"origin_choice": 2, "cell": {"a": 2.899, "c": 9.005}, "sites": [["Co", "2c", 0.25, 0.25, 0.0661], ["Pd", "2c", 0.25, 0.25, 0.7521], ["Cu", "2c", 0.25, 0.25, 0.4264]], "relaxed_in": "r²SCAN", "starting_structure": "a calculated one from the Alexandria database"}, "values": {"plasma_frequency_eV": 5.57, "rms_fermi_velocity_1e5_m_per_s": 4.68, "resistivity_times_mean_free_path_1e-16_ohm_m2": 10.3, "lowest_plasma_frequency_eV": 5.56, "highest_plasma_frequency_eV": 5.6, "resistivity_times_mean_free_path_along_best_axis_1e-16_ohm_m2": 9.75, "resistivity_times_mean_free_path_along_worst_axis_1e-16_ohm_m2": 11.7, "spin_polarisation_of_current_percent": 59}, "ground_state": {"method": "r²SCAN", "program": "dft", "energy_above_hull_meV_per_atom": 65, "magnetic_order": "ferromagnetic"}, "notes_on_the_results": {"notes": ["The plasma frequency is 5.56 eV in the ab plane and 5.60 along c, with a root mean square of 5.57.", "The resistivity times λ is 9.75 × 10⁻¹⁶ Ω m² in the ab plane and 11.7 along c, with a harmonic mean of 10.3.", "The mean plasma frequency is 4.96 eV for the majority spin and 2.54 eV for the minority spin, which add in squares. In these sums the two spins have 0.12 and 0.56 states per eV and atom, with root-mean-square velocities of 9.93 and 2.35 × 10⁵ m/s. With one relaxation time, the current's spin polarisation is 59%, in favour of the majority spin.", "The remaining notes are on the crystal's structure and ground state.", "The crystal's relaxation moved far from the starting structure.", "The crystal's relaxation began in space group P2_1/m with 6 atoms in the primitive cell, and ended within 0.03 Å of the higher symmetry of space group P4/nmm."]}, "run_times": {"this_property": ["r²SCAN single point with band energies (6 atoms, 1,152 k-points, bands at 105 k-points, spin-polarised): 42 s on 4 vCPUs (Intel Xeon).", "r²SCAN single point with band energies, 2 runs (6 atoms, 1,152 k-points, spin-polarised): 10 s (bands at 243 k-points) and 25 s (bands at 320 k-points) on 16 vCPUs.", "BoltzTraP2, band interpolation and Boltzmann transport, 2 runs (6 atoms, 10 bands): 24 s (105 irreducible k-points) and 26 s (243 irreducible k-points) on 4 vCPUs (AMD EPYC).", "Together these used 15 vCPU-minutes."]}}